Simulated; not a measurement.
{"formula": "MoSeS", "space_group": "R3m", "property": "point defect", "of": {"defect": "Cr on Mo's site"}, "method": {"name": "HSE06 supercell at one k-point, with the atoms held where r²SCAN+rVV10 left them after a search in PBEsol, and corrected for its size", "program": "VASP 6.6.1, with our DFT code for the band gap and the permittivities, and pydefect 0.10.1 for the correction", "known_error": "Twelve levels of V to Ni in five semiconductors, none an oxide or halide, lay 0.2 eV too near the valence band on average and up to 0.75."}, "notes": ["Charges from +2 to −2 were calculated, in a supercell of 48 atoms whose images lie 9.8 Å apart. There, at one mean-value k-point, away from Γ, VASP relaxed 22 defect structures with PBEsol, and then, with r²SCAN+rVV10, the best at each charge that the defect held. A relaxation stops, often at its first step in the second functional, once it is predicted to gain under 4 meV more in the first or 8 meV in the second, and that gain is counted. One that runs out of steps may have up to 50 meV left. The size correction (after Kumagai and Oba) uses a static permittivity of 6.6 to 16.0 by axis.", "Only the nearest neighbours are listed, so longer bonds may be left out."], "caution": "Some of these results are doubtful; see the notes after them.", "structure": {"cell": {"a": 3.24, "c": 19.014}, "sites": [["Mo", "3a", 0, 0, 0], ["Se", "3a", 0, 0, 0.4223], ["S", "3a", 0, 0, 0.2534]], "relaxed_in": "r²SCAN+rVV10", "starting_structure": "a calculated one from the Open Quantum Materials Database"}, "values": {"host_band_gap_eV": 1.37}, "ground_state": {"method": "r²SCAN+rVV10", "program": "our DFT code", "energy_above_hull_meV_per_atom": 7, "magnetic_order": "none"}, "notes_on_the_results": {"notes": ["VASP then ran HSE06 on three of the defect's structures and on the perfect cell, with the atoms held. Those are the states that were stable in r²SCAN or might become so, and the hybrid hasn't tested any other charge. The valence-band top is the perfect cell's highest level, moved by r²SCAN's step from its k-point to the true top, and the gap of 1.4 eV is HSE06's by our DFT code.", "As the Fermi level rises through the gap, the defect's charge seems to go from 0 to −1, then −2. (0/−1) isn't settled, and came out 0.29 eV above the valence-band top and 1.08 eV below the conduction-band bottom. (−1/−2) isn't settled, and came out 1.21 eV above the valence-band top and 0.15 eV below the conduction-band bottom. No positive state was found to be stable in the gap.", "Counting from the valence-band top, the study from r²SCAN+rVV10's energies, in the same gap, has (0/−1) at 0.80 eV; (−1/−2) at 1.29 eV.", "At a charge of 0, it has 3 S at 2.33 Å and 3 Se at 2.44 Å, where Mo had 3 S at 2.41 Å and 3 Se at 2.52 Å. At a charge of −1, with one unpaired electron and 55% of the atoms' spin on one Cr, it has 3 S at 2.31 to 2.35 Å and 3 Se at 2.44 to 2.50 Å, where Mo had 3 S at 2.41 Å and 3 Se at 2.52 Å. At a charge of −2, with two unpaired electrons and 57% of the atoms' spin on one Cr, it has 3 S at 2.33 to 2.36 Å and 3 Se at 2.47 to 2.49 Å, where Mo had 3 S at 2.41 Å and 3 Se at 2.52 Å.", "Where Cr has a partly filled d or f shell, its levels are less sure, since its structures and spins are r²SCAN's, and a hybrid too can misplace such a shell. At a charge of −1 the host's own atoms have taken moments in the hybrid, which the runs without spin lack. That can make it far too stable, so these levels and energies can't be trusted. That near the conduction-band bottom, and at so high a charge, (−1/−2) may not lie in the gap at all, given the error of the correction for the cell's size.", "The remaining notes are on the crystal's structure and ground state.", "At its size, the gap in r²SCAN+rVV10 is typically 20 to 40% too narrow, by our tests, and can be under half the real one."]}, "run_times": {"this_property": ["Our DFT code, r²SCAN single point, 2 runs (3 atoms): 4 s (196 k-points) and 4 s (722 k-points) on 4 vCPUs (AMD EPYC).", "Our DFT code, r²SCAN single point with band energies, 3 runs (3 atoms): from 3 s (196 k-points, bands at 37 k-points) to 7 s (432 k-points, bands at 4 k-points) on 4 vCPUs (AMD EPYC), summing to 15 s.", "Our DFT code, HSE06 single point with band energies (3 atoms, 432 k-points, bands at 3 k-points): 31 s on 16 vCPUs (AMD EPYC).", "Our DFT code, r²SCAN DFPT Γ-point phonons, permittivity and Born charges with their ground state (3 atoms, 338 k-points, further k-points of its own for the field's response): 37 s on 4 vCPUs (AMD EPYC).", "pydefect, finite-size charge corrections, 22 runs: 2 to 4 s each on 4 vCPUs, summing to 67 s.", "Its runs, timed or not, include those on the perfect crystal, and the semilocal search for the defect's structures."]}}